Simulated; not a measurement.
{"formula": "CuV2O6", "space_group": "C2/m", "property": "band gap and magnetic moments under pressure", "method": {"name": "r²SCAN, from cells of slightly less and more volume with the shape and atoms relaxed, at 0 K", "program": "dft", "known_error": "In our tests of r²SCAN on nine mostly stiff crystals without moments, the gap's dE/d ln V was on average 1.0 eV from the measured one and its dE/dP 7 meV per GPa, though a soft crystal's error per GPa can be many times that, and those tests say nothing of a magnet's slopes."}, "notes": ["The remaining notes are on the crystal's structure and ground state.", "r²SCAN can choose the wrong magnetic order, or give one to a crystal that really has none."], "caution": "Some of these results are doubtful; see the notes after them.", "structure": {"cell": {"a": 9.199, "b": 3.502, "c": 6.507, "beta": 109.02}, "sites": [["Cu", "2a", 0, 0, 0], ["V", "4i", 0.1986, 0, 0.6646], ["O", "4i", 0.0372, 0, 0.7337], ["O", "4i", 0.3033, 0, 0.4278], ["O", "4i", 0.3464, 0, 0.892]], "relaxed_in": "r²SCAN", "starting_structure": "a calculated one from the Open Quantum Materials Database"}, "values": {"gap_slope_with_pressure_meV_per_GPa": null, "gap_slope_with_log_volume_eV": null, "least_direct_gap_slope_with_log_volume_eV": 0.47, "log_moment_slope_with_log_volume": 0.17, "hydrostatic_bulk_modulus_GPa": 26.3}, "ground_state": {"method": "r²SCAN", "program": "dft", "energy_above_hull_meV_per_atom": 8, "band_gap_eV": 1.22, "magnetic_order": "antiferromagnetic"}, "notes_on_the_results": {"notes": ["With 2% less and more volume (steps of 0.02 in ln V), and the shape and atoms relaxed, in the same magnetic order, the pressure changes by +0.64 and −0.41 GPa, which is a bulk modulus of 26.3 GPa. Each 1% of volume changes a by 0.15%, b by 0.00% and c by 0.48%, and the angles too.", "The r²SCAN gap changes by −5 meV when squeezed and by −10 meV when stretched. Those make no single slope, as the bottom of the conduction bands moves to another k-point when squeezed. The squeezed side alone gives a dE/d ln V of 0.26 eV and the stretched side −0.50, and neither counts as a result.", "The least direct gap changes by −10 meV when squeezed and by +8 meV when stretched, so its dE/d ln V is 0.47 eV and its dE/dP is −17.7 meV per GPa.", "The integral of the spin density's size, which is 0.11 μB per atom, changes by −0.35% when squeezed and by +0.34% when stretched, so d ln m/d ln V is 0.17.", "In this method a strain lowers the structure's energy, so it is mechanically unstable, and these results are for it with its symmetry kept.", "A slope of under 1 eV in the volume is within the method's error, so even its sign is unsure.", "The remaining notes are on the crystal's structure and ground state.", "The crystal lies 8 meV per atom above another structure of this formula, one from the Materials Project in space group P-1.", "Without a U, the gap in r²SCAN of a compound with moments on an open d shell can be several times too narrow."]}, "run_times": {"this_property": ["r²SCAN relaxation in a fixed cell, 7 runs (18 atoms, 180 k-points, spin-polarised): from 19 s (4 steps) to 32 s (6 steps) on 16 vCPUs, summing to 2.8 min.", "r²SCAN single point with band energies, 3 runs (18 atoms, 180 k-points, spin-polarised): from 8 s to 17 s (both of those: bands at 63 k-points) on 16 vCPUs (AMD EPYC), summing to 36 s.", "Together these used 54 vCPU-minutes."]}}